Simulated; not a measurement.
{"formula": "Th2Tl", "space_group": "I4/mcm", "property": "surface energy and work function", "of": {"face": "(1 0 1)", "termination": "Th, with Tl at 0.48 Å beneath it as cut"}, "method": {"name": "r²SCAN on a slab", "program": "dft", "known_error": "In our r²SCAN tests, work functions were 0.2 eV too low on average and up to 0.7 (37 faces of 16 crystals), and five elements' mean surface energies within 21% of measurement; compounds' are untested."}, "notes": ["The surface stress is rough: in our test on one face of a metal, it went from 0.8 to 1.9 N/m with the mesh and the thickness.", "The cut breaks 18.1 Th–Th (3.34 to 3.89 Å), 10.3 Th–Tl (3.34 Å) and 2.6 Tl–Tl (3.09 Å) bonds per nm², for the two new faces together.", "The slab is bare and stoichiometric. A learned potential (PET-OMat) chose its cut and starting positions, from which r²SCAN relaxed it. A reconstruction may have been missed, and no other thickness was tried.", "The values leave out spin–orbit coupling."], "structure": {"cell": {"a": 7.789, "c": 6.18}, "sites": [["Th", "8h", 0.1516, 0.6516, 0], ["Tl", "4a", 0, 0, 0.25]], "relaxed_in": "r²SCAN", "starting_structure": "a calculated one from the Materials Project", "slab": {"atoms": 18, "thickness_A": 14.5, "surface_cell": {"a": 6.32, "b": 6.31, "gamma": 76.1}}}, "values": {"surface_energy_J_per_m2": 1.11, "work_function_eV": 3.25, "tensile_surface_stress_averaged_over_directions_N_per_m": 1.6, "outer_atoms_move_out_from_slab_middle_A": {"Th": -0.28}}, "ground_state": {"method": "r²SCAN", "program": "dft", "energy_above_hull_meV_per_atom": 3, "magnetic_order": "none"}, "run_times": {"this_property": ["The learned potential PET-OMat, first guess at the structure, which DFT may not use (6 atoms): 8 s on 4 vCPUs (AMD EPYC).", "The learned potential PET-OMat, screening and relaxations of candidate slabs, 3 runs (at most 112 atoms): from 42 s (1 face) to 3.1 min (14 faces) on 16 vCPUs (AMD EPYC), summing to 4.5 min.", "r²SCAN relaxation in a fixed cell, 3 runs (cell with vacuum): from 37 s (18 atoms, 36 k-points, 7 steps) to 2.8 min (36 atoms, 24 k-points, 5 steps) on 16 vCPUs (AMD EPYC), summing to 4.2 min.", "r²SCAN relaxation in a fixed cell (18 atoms, 36 k-points, cell with vacuum, 5 steps): 2.4 min on 4 vCPUs (AMD EPYC).", "r²SCAN single point, 5 runs: from 41 s (6 atoms, 1,134 k-points) to 5.7 min (18 atoms, 81 k-points, cell with vacuum) on 4 vCPUs, summing to 14 min.", "r²SCAN single point, 3 runs: from 31 s (18 atoms, 81 k-points, cell with vacuum) to 3.9 min (36 atoms, 54 k-points, cell with vacuum) on 16 vCPUs (AMD EPYC), summing to 5.3 min.", "Together these used 4.8 vCPU-hours.", "These runs were for 4 cuts of its faces together."]}}